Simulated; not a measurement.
{"formula": "Na3CrH6", "space_group": "R-3", "property": "effective masses", "method": {"name": "r²SCAN without spin–orbit coupling or phonons, as the bare bands' conductivity masses, averaged over each edge's carriers at 300 K", "program": "The DFT code and BoltzTraP2 26.3.1", "known_error": "We have no test on magnets or on bands as narrow as its holes', whose masses depend strongly on the functional, and whose real carriers often hop as small polarons."}, "notes": ["A carrier's mass is the harmonic mean over directions.", "The distance to the next band is the least at one k-point, among the states within 0.1 eV of the edge.", "A density-of-states mass is that of one band with both spins which would hold as many carriers.", "The moments are held in their order, which a real crystal may have lost at 300 K. Another order, even of nearly the same energy, can halve or double a heavy mass.", "Coordinates of k are in the reciprocal axes of the conventional cell.", "The remaining notes are on the crystal's structure and ground state.", "r²SCAN can choose the wrong magnetic order, or give one to a crystal that really has none."], "caution": "Some of these results are doubtful; see the notes after them.", "structure": {"cell": {"a": 5.437, "c": 13.126}, "sites": [["Na", "3a", 0, 0, 0], ["Na", "6c", 0, 0, 0.2545], ["Cr", "3b", 0, 0, 0.5], ["H", "18f", 0.0473, 0.4485, 0.242]], "relaxed_in": "r²SCAN", "starting_structure": "a calculated one, made by putting other elements into a structure from the Materials Project or the Crystallography Open Database and relaxing it with the learned potential PET-OMat"}, "values": {"electron_mass_mₑ": 0.96, "electron_masses_by_direction_mₑ": {"in the ab plane": 0.9, "along c": 1.1}, "electron_density_of_states_mass_mₑ": 1.4, "effective_density_of_conduction_states_at_300_K_per_cm3": 4.3e+19, "conduction_bottom_at": "zone-boundary point k = (0, 0.5, 1)", "distance_to_the_next_conduction_band_of_its_spin_eV": 0.66, "distance_to_the_conduction_bottom_of_the_other_spin_eV": 0.16, "hole_mass_mₑ": 35, "hole_masses_by_direction_mₑ": {"in the ab plane": 32, "along c": 45}, "hole_density_of_states_mass_mₑ": 39, "effective_density_of_valence_states_at_300_K_per_cm3": 6.2e+21, "valence_top_at": "zone-boundary point k = (0, 0.5, 1)", "distance_to_the_next_valence_band_of_its_spin_eV": 0.0, "distance_to_the_valence_top_of_the_other_spin_eV": 0.65}, "ground_state": {"method": "r²SCAN", "program": "dft", "energy_above_hull_meV_per_atom": 0, "magnetic_order": "ferromagnetic", "kind_of_order_is_decided_in_this_method": false}, "notes_on_the_results": {"notes": ["HSE06 puts the valence top in the other spin, so the holes' masses may differ from these.", "The remaining notes are on the crystal's structure and ground state.", "The magnetic order is undecided, since the lowest states are too close to rank with confidence.", "The gap depends on the order: in r²SCAN and on the same k-points, another state, with opposed spins and no net moment, has a gap that is 0.20 eV wider.", "Without a U, the gap in r²SCAN of a compound with moments on an open d shell can be several times too narrow."]}, "run_times": {"this_property": ["r²SCAN single point with band energies, 6 runs (10 atoms, 484 k-points, spin-polarised): from 6 s (bands at 1 k-point) to 12 s (bands at 320 k-points) on 16 vCPUs (AMD EPYC), summing to 58 s.", "BoltzTraP2, band interpolation and Boltzmann transport (10 atoms, 7 bands, 613 irreducible k-points): 11 s on 4 vCPUs (Intel Xeon).", "Together these used 16 vCPU-minutes."]}}